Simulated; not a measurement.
{"title": "On amorphous HfO₂ with 6.7 F per nm², one Hf atom takes 4 NMe₂ in exchange for the surface's halide", "sort": "ligand exchange", "process": "A model of a step in thermal atomic layer etching. Materials and reagents are varied systematically, so this pair needn't be a known or workable etch.", "surface": "amorphous HfO₂ with 6.7 F per nm². The reacting atom is one of the top Hf atoms, chosen for its bonds to F. As prepared it has 5 F and 1 O as neighbours, of which 1 F is terminal. But the starting surface here is a rebuilt form that a search found, 0.21 eV below the prepared one in r²SCAN+rVV10, in which the Hf atom has 5 F and 1 O as neighbours. An O and an F beside that atom have traded sites.", "notation": "Each energy is that of its equation's right side less the left, so it's negative where energy is released. What isn't in square brackets is a gas. NMe₂ is dimethylamide.", "series": [{"series": "On fluorides and fluorinated surfaces, a metal atom takes 4 NMe₂ in exchange for the surface's halide", "what_changes": "the surface", "here": "amorphous HfO₂ with 6.7 F per nm²"}, {"series": "On surfaces of HfO₂ that end in a halide, a metal atom takes 4 NMe₂ in exchange for the surface's halide", "what_changes": "the face or the site", "here": "amorphous HfO₂ with 6.7 F per nm²"}, {"series": "On amorphous HfO₂ with 6.7 F per nm², one Hf atom takes 4 of an anionic ligand in exchange for the surface's halide", "what_changes": "the ligand", "here": "NMe₂"}, {"series": "On amorphous HfO₂ with 6.7 F per nm², one Hf atom takes one NMe₂ after another", "what_changes": "their number", "here": 4}, {"series": "On fluorides and fluorinated surfaces, a metal atom takes as many NMe₂ as its valence", "what_changes": "the surface", "here": "amorphous HfO₂ with 6.7 F per nm²"}], "method": {"slab": "The slab was cut from a glass that the learned potential PET-MAD-S 1.6 quenched from the melt, and that r²SCAN+rVV10 relaxed to zero stress. Its lower part is held, and carries three split water molecules. That potential placed the water, and annealed the slab, and r²SCAN+rVV10 then chose among several forms. The top's F atoms took the places of the hydroxyls from four split water molecules. For this record DFT relaxed all but the 49 held atoms of the slab's 97 (Hf₂₈H₆O₅₅F₈), in a periodic cell of 11.05 by 10.82 Å at 92° (1.19 nm²) that is 32.5 Å high.", "dft": "Plane-wave PAW DFT in our DFT code, with a cutoff of 570 eV (around which the plane waves fade out), the Γ point alone, Gaussian smearing of 0.02 eV and a dipole correction. Each gas is one molecule in a box, at the same cutoff. Structures were converged on r²SCAN+rVV10's own forces, to 0.03 eV/Å unless a doubt says otherwise, by our optimiser, in which a learned potential only chooses the next point. Each energy is then a single point with a search for lower electronic states, magnetic ones included. The values in HSE06-D3(BJ), rev-vdW-DF2, RPBE and ωB97M-V are such single points on r²SCAN+rVV10's structures, and not those methods' own minima or saddles. RPBE has no dispersion term, so can put a state that dispersion binds, as it does a large adsorbed molecule, far too high.", "search": "Each changed surface was searched with the potential PET-MAD-S 1.6, learned from r²SCAN without spin, with D3(BJ) added, in 432 to 576 relaxations from random starts, short hot dynamics, ligands placed anew and hops of anions. Only forms in which every ligand is whole and bonded to the reacting atom, and no other metal atom has moved by over 1.6 Å, were counted. Those counts include a deeper search, from new starts and with more moves of anions, for the surface with 3 NMe₂ on its Hf atom and 3 F fewer, the surface with 4 NMe₂ on its Hf atom and 4 F fewer and the surface without its Hf atom and 4 F. The vacancy was also searched without the limit on moves, which gained 0.1 eV at most. More starts were then made from these states' forms and their relatives' (with other ligands, or more or fewer, on this slab or a like one), and most were first relaxed and ranked with a second learned potential. Such a start led DFT to the given form of [the starting surface] and [the surface with 3 NMe₂ on its Hf atom and 3 F fewer]. This record's counts and times leave out that ranking, and the starts that weren't kept. Molecules' shapes and spins were searched with the learned potential OrbMol-v2. DFT relaxed the lowest one or few of each, and its own lowest is given. A lower form may exist."}, "known_errors": ["This sort missed our check against the temperatures at which chlorosilanes and TiCl₄ begin to etch fluoride powders, which tests only an order. Over 17 cases, the energy of an atom's whole removal from one flat face in r²SCAN+rVV10 put 28 of 38 like pairs (74%) in the measured order, where the mark was 75% and chance gives 50%. Those cases rest on seven slabs, and no other ligand or sort of surface was tested.", "A search with twice the effort and another seed led DFT to a form of one of the changed surfaces over 0.1 eV lower in 11 of 46 repeated cases (by up to 1.33 eV). Those repeats were made without any deeper search. On halides, slabs with 1.5 to 2.1 times the atoms changed 12 cases' energies by 0.076 eV on average (2.1% of their mean size), and by at most 0.22. VASP, on the same structures and where it found the same total moments, changed 26 cases' energies by 0.035 eV on average (1.3% of their mean size), and by at most 0.18. A finer k-mesh changed 24 cases' energies by 0.007 eV on average (0.2% of their mean size), and by at most 0.08.", "With two or more ligands on the atom, one search alone can miss a far lower form. ", "Molecules and crystals passed our check of the changes between like cases, against measured or tabulated enthalpies, which include the vibrations that these energies lack. r²SCAN+rVV10's mean errors, with their shares of the enthalpies' mean size, were 0.17 eV (5%) for 19 sublimations of halides, 0.10 eV (9%) for 13 gaseous dimers and adducts, 0.31 eV (33%) for 9 gas reactions that each exchange two to four F for Cl (half of it from InF₃ alone) and 0.33 eV (35%) for 4 reactions that form gaseous acetylacetonates. In the first two groups its values mostly lie above the enthalpies. On r²SCAN+rVV10's structures the four shares were 4, 8, 50 and 52% in HSE06-D3(BJ); 11, 10, 39 and 46% in rev-vdW-DF2; 43, 42, 41 and 53% in RPBE; 4, 5, 35 and 24% in ωB97M-V.", "Energies are electronic ones, extrapolated to no smearing, with no zero-point, thermal or entropy terms and no spin–orbit coupling. They hold for this slab and coverage, and the slab's size wasn't varied for this case.", "These are differences between minima. No barrier was calculated, nor any decomposition of the ligands, and each gas is the one written molecule, though some would condense or form larger ones."], "doubts": ["This is one patch of 1.2 nm² of one glass, whose sites differ from each other and from other patches'."], "values": [{"quantity": "energy to take up the last ligand from its acid", "definition": "[the surface with 3 NMe₂ on its Hf atom and 3 F fewer] + HNMe₂ → [the surface with 4 NMe₂ on its Hf atom and 4 F fewer] + HF", "eV": {"r²SCAN+rVV10": 2.49, "HSE06-D3(BJ)": 2.32, "rev-vdW-DF2": 2.21, "RPBE": 2.35, "ωB97M-V": 2.47}, "agreement": "The 4 methods with dispersion agree on the sign, and span 0.28 eV, or 11% of r²SCAN+rVV10's value. RPBE, without dispersion, has the same sign as r²SCAN+rVV10."}, {"quantity": "energy for the atom to leave with its ligands", "definition": "[the surface with 4 NMe₂ on its Hf atom and 4 F fewer] → [the surface without its Hf atom and 4 F] + Hf(NMe₂)₄", "eV": {"r²SCAN+rVV10": 3.78, "HSE06-D3(BJ)": 3.76, "rev-vdW-DF2": 3.07, "RPBE": 0.32, "ωB97M-V": 4.07}, "agreement": "The 4 methods with dispersion agree on the sign, and span 1.00 eV, or 26% of r²SCAN+rVV10's value. RPBE, without dispersion, has the same sign as r²SCAN+rVV10."}, {"quantity": "energy for the atom to leave as its plain halide", "definition": "[the starting surface] → [the surface without its Hf atom and 4 F] + HfF₄", "eV": {"r²SCAN+rVV10": 4.53, "HSE06-D3(BJ)": 4.27, "rev-vdW-DF2": 3.63, "RPBE": 1.97, "ωB97M-V": 4.66}, "agreement": "The 4 methods with dispersion agree on the sign, and span 1.03 eV, or 23% of r²SCAN+rVV10's value. RPBE, without dispersion, has the same sign as r²SCAN+rVV10."}, {"quantity": "energy of the whole removal from this site", "definition": "[the starting surface] + 4 HNMe₂ → [the surface without its Hf atom and 4 F] + Hf(NMe₂)₄ + 4 HF", "eV": {"r²SCAN+rVV10": 9.3, "HSE06-D3(BJ)": 8.77, "rev-vdW-DF2": 8.19, "RPBE": 7.18, "ωB97M-V": 9.38}, "agreement": "The 4 methods with dispersion agree on the sign, and span 1.19 eV, or 13% of r²SCAN+rVV10's value. RPBE, without dispersion, has the same sign as r²SCAN+rVV10."}, {"quantity": "energy to take up the last ligand from another reagent", "definition": "[the surface with 3 NMe₂ on its Hf atom and 3 F fewer] + Ga(NMe₂)₃ → [the surface with 4 NMe₂ on its Hf atom and 4 F fewer] + GaF(NMe₂)₂", "eV": {"r²SCAN+rVV10": 1.75, "HSE06-D3(BJ)": 1.63, "rev-vdW-DF2": 1.52, "RPBE": 1.44, "ωB97M-V": 1.77}, "agreement": "The 4 methods with dispersion agree on the sign, and span 0.25 eV, or 14% of r²SCAN+rVV10's value. RPBE, without dispersion, has the same sign as r²SCAN+rVV10."}, {"quantity": "energy of the whole removal from this site by that reagent", "definition": "[the starting surface] + 4 Ga(NMe₂)₃ → [the surface without its Hf atom and 4 F] + Hf(NMe₂)₄ + 4 GaF(NMe₂)₂", "eV": {"r²SCAN+rVV10": 6.36, "HSE06-D3(BJ)": 6.04, "rev-vdW-DF2": 5.42, "RPBE": 3.54, "ωB97M-V": 6.59}, "agreement": "The 4 methods with dispersion agree on the sign, and span 1.17 eV, or 18% of r²SCAN+rVV10's value. RPBE, without dispersion, has the same sign as r²SCAN+rVV10."}], "notes": ["In the search for the surface with 4 NMe₂ on its Hf atom and 4 F fewer, the learned potential met a form 0.82 eV below its own lowest, in which a ligand was no longer bonded to the reacting atom, and which DFT didn't calculate. That form was passed over, so the state may be metastable.", "With 4 NMe₂, 1 of the surface's own O has changed site. That state's energy includes this, on which the methods can differ much.", "Around the vacancy, 1 of the surface's own O has changed site. That state's energy includes this, on which the methods can differ much."], "states": {"about": "All of these are r²SCAN+rVV10's, unless a key names another method. An atom's number is its place in the cell, and a bonded neighbour is any atom within about 1.3 times the sum of the covalent radii. A slab's gap and edges are those of the whole thin slab at its k-points, surface states and underside included, so they aren't the material's own. Where a molecule has no bound empty level, its LUMO is a state of its box. The dipole is the whole cell's, and is positive where its positive end is on top. Numbers differ from state to state. Positions are those of the reacting atom, its ligands and their bonded neighbours, or of the atoms around a vacancy, with the vacuum along +z.", "each": [{"state": "the starting surface", "formula": "Hf₂₈H₆O₅₅F₈", "other_starts_relaxed_by_dft_lie_higher_by_eV": [0.21], "bonded_neighbours_Å": {"Hf55": "F97 1.88, F72 2.07, F94 2.12, F96 2.16, F95 2.20, O81 1.94"}, "bonds_that_tie_it_to_the_surface_Å": {"Hf55": [1.94, 2.07, 2.12, 2.16, 2.2]}, "bader_charges_e": {"Hf55": 2.83}, "gap_eV": {"r²SCAN+rVV10": 4.42, "HSE06-D3(BJ)": 5.53}, "band_edges_from_the_vacuum_eV": {"r²SCAN+rVV10": {"highest_filled": -7.47, "lowest_empty": -3.05}, "HSE06-D3(BJ)": {"highest_filled": -8.19, "lowest_empty": -2.66}}, "dipole_e_Å": -0.63, "positions_Å": "Hf55 4.42 5.08 17.03; F72 5.22 3.18 17.17; O81 6.02 6.02 16.47; F94 3.00 6.65 17.15; F95 2.74 3.65 16.98; F96 3.51 5.46 15.11; F97 4.49 5.29 18.90"}, {"state": "the surface with 3 NMe₂ on its Hf atom and 3 F fewer", "formula": "Hf₂₈C₆H₂₄N₃O₅₅F₅", "other_starts_relaxed_by_dft_lie_higher_by_eV": [0.11, 0.11, 0.11, 0.3], "bonded_neighbours_Å": {"Hf55": "O80 1.96, N113 2.04, N104 2.27, N95 2.32, F94 2.23, F93 2.26"}, "bonds_that_tie_it_to_the_surface_Å": {"Hf55": [1.96, 2.23, 2.26]}, "ligands'_bonds_to_metal_atoms_Å": ["NMe₂: N95–Hf55 2.32, N95–Hf83 2.21", "NMe₂: N104–Hf55 2.27, N104–Hf73 2.26", "NMe₂: N113–Hf55 2.04"], "rise_from_its_starting_place_Å": 0.2, "bader_charges_e": {"Hf55": 2.61, "N95": -1.28, "N104": -1.29, "N113": -1.23, "sum over the ligands": -1.74}, "gap_eV": {"r²SCAN+rVV10": 3.44, "HSE06-D3(BJ)": 4.43}, "dipole_e_Å": 0.32}, {"state": "the surface with 4 NMe₂ on its Hf atom and 4 F fewer", "formula": "Hf₂₈C₈H₃₀N₄O₅₅F₄", "other_starts_relaxed_by_dft_lie_higher_by_eV": [0.02, 0.02, 0.22, 0.23, 0.23, 0.27], "bonded_neighbours_Å": {"Hf55": "N121 2.03, N112 2.07, N103 2.36, N94 2.54, O23 2.12, F93 2.37"}, "bonds_that_tie_it_to_the_surface_Å": {"Hf55": [2.12, 2.37]}, "ligands'_bonds_to_metal_atoms_Å": ["NMe₂: N94–Hf55 2.54, N94–Hf73 2.22", "NMe₂: N103–Hf55 2.36, N103–Hf83 2.21", "NMe₂: N112–Hf55 2.07", "NMe₂: N121–Hf55 2.03"], "rise_from_its_starting_place_Å": 0.89, "bader_charges_e": {"Hf55": 2.55, "N94": -1.25, "N103": -1.26, "N112": -1.24, "N121": -1.23, "sum over the ligands": -2.32}, "gap_eV": {"r²SCAN+rVV10": 2.95, "HSE06-D3(BJ)": 3.91}, "band_edges_from_the_vacuum_eV": {"r²SCAN+rVV10": {"highest_filled": -4.85, "lowest_empty": -1.9}, "HSE06-D3(BJ)": {"highest_filled": -5.45, "lowest_empty": -1.54}}, "dipole_e_Å": 0.15, "positions_Å": "O23 2.92 2.95 16.79; Hf55 3.52 4.64 17.92; Hf73 4.55 1.74 16.00; Hf83 1.95 6.86 15.47; F93 3.58 5.50 15.71; N94 5.35 2.90 17.71; C95 4.98 2.05 18.87; C96 6.80 3.10 17.78; H97 3.92 1.79 18.84; H98 5.16 2.58 19.82; H99 5.57 1.12 18.89; H100 7.13 3.81 17.02; H101 7.10 3.48 18.76; H102 7.34 2.16 17.63; N103 2.38 6.69 17.63; C104 3.34 7.81 17.76; C105 1.22 6.95 18.50; H106 3.81 7.84 18.74; H107 2.85 8.78 17.60; H108 4.16 7.70 17.04; H109 0.80 7.95 18.29; H110 1.48 6.91 19.56; H111 0.44 6.21 18.31; N112 4.74 5.51 19.36; C113 6.16 5.76 19.46; C114 4.12 6.11 20.53; H115 6.69 5.44 18.57; H116 6.60 5.27 20.34; H117 6.35 6.84 19.58; H118 4.34 7.18 20.60; H119 4.50 5.65 21.46; H120 3.03 5.99 20.53; N121 2.20 3.95 19.30; C122 0.88 3.54 18.85; C123 2.43 3.47 20.64; H124 0.11 3.86 19.56; H125 0.82 2.44 18.75; H126 0.63 3.98 17.88; H127 2.29 2.38 20.70; H128 1.74 3.93 21.36; H129 3.45 3.69 20.97"}, {"state": "HNMe₂", "formula": "C₂H₇N", "bonded_neighbours_Å": {"H1": "N2 1.01"}, "bader_charges_e": {"H1": 0.34, "N2": -1.03}}, {"state": "HF", "formula": "HF", "bonded_neighbours_Å": {"H1": "F2 0.92"}, "bader_charges_e": {"H1": 0.72, "F2": -0.72}}, {"state": "the surface without its Hf atom and 4 F", "formula": "Hf₂₇H₆O₅₅F₄", "other_starts_relaxed_by_dft_lie_higher_by_eV": [0.21, 0.35, 0.42], "bonded_neighbours_Å": {"F92": "Hf82 1.91", "Hf82": "F92 1.91, O81 1.96, O67 1.99, O76 2.11, O54 2.18", "Hf77": "O23 2.00, O51 2.01, O73 2.07, O76 2.15, O53 2.24, O64 2.26", "Hf72": "O23 1.98, O57 1.99, O51 2.07, O65 2.08, F80 2.23, F75 2.34", "Hf70": "F69 1.89, O55 2.01, O78 2.05, O60 2.07, O66 2.11", "Hf24": "O44 2.00, O64 2.01, O25 2.02, O51 2.08, O10 2.11, O79 2.23", "O79": "Hf48 1.99, Hf38 2.20, Hf24 2.23", "Hf38": "O34 1.99, O29 2.05, O10 2.09, O55 2.13, O79 2.20, O83 2.29, O44 2.34"}, "gap_eV": {"r²SCAN+rVV10": 4.35, "HSE06-D3(BJ)": 5.45}, "dipole_e_Å": -0.44, "positions_Å": "Hf24 4.00 3.95 12.77; Hf38 6.21 5.76 11.69; Hf70 7.59 6.55 15.21; Hf72 4.60 1.57 15.97; Hf77 2.01 3.12 15.26; O79 4.14 6.14 12.36; Hf82 1.89 7.03 15.51; F92 3.17 6.84 16.91"}, {"state": "Hf(NMe₂)₄", "formula": "HfC₈H₂₄N₄", "bonded_neighbours_Å": {"Hf1": "N29 2.03, N11 2.03, N20 2.03, N2 2.03"}, "bader_charges_e": {"Hf1": 2.4, "N2": -1.27, "N11": -1.27, "N20": -1.27, "N29": -1.27}, "homo_lumo_gap_eV": {"r²SCAN+rVV10": 4.46, "HSE06-D3(BJ)": 4.8}, "positions_Å": "Hf1 9.56 9.47 10.05; N2 10.56 7.93 9.18; C3 10.69 7.58 7.78; C4 11.19 6.97 10.05; H5 10.24 6.60 7.56; H6 11.75 7.52 7.48; H7 10.20 8.32 7.15; H8 10.77 5.96 9.92; H9 11.06 7.25 11.10; H10 12.28 6.90 9.86; N11 8.38 8.76 11.55; C12 8.25 9.18 12.92; C13 7.56 7.60 11.25; H14 8.55 8.39 13.62; H15 7.21 9.45 13.17; H16 8.88 10.05 13.12; H17 7.82 6.74 11.89; H18 7.69 7.29 10.21; H19 6.49 7.81 11.41; N20 10.90 10.79 10.82; C21 10.40 12.10 11.22; C22 12.33 10.69 10.99; H23 9.31 12.16 11.06; H24 10.86 12.91 10.64; H25 10.59 12.30 12.28; H26 12.63 10.84 12.04; H27 12.87 11.44 10.39; H28 12.68 9.70 10.68; N29 8.40 10.40 8.66; C30 6.96 10.43 8.51; C31 9.07 11.23 7.68; H32 6.65 10.08 7.52; H33 6.56 11.45 8.63; H34 6.48 9.80 9.27; H35 8.75 12.29 7.75; H36 8.86 10.90 6.65; H37 10.15 11.21 7.83"}, {"state": "HfF₄", "formula": "HfF₄", "bonded_neighbours_Å": {"Hf1": "F5 1.89, F2 1.89, F4 1.89, F3 1.89"}, "bader_charges_e": {"Hf1": 2.78, "F5": -0.69}}, {"state": "Ga(NMe₂)₃", "formula": "GaC₆H₁₈N₃", "bonded_neighbours_Å": {"Ga1": "N11 1.81, N20 1.81, N2 1.81"}, "bader_charges_e": {"Ga1": 1.65, "N20": -1.27}}, {"state": "GaF(NMe₂)₂", "formula": "GaC₄H₁₂N₂F", "bonded_neighbours_Å": {"Ga1": "F2 1.76, N3 1.79, N12 1.79"}, "bader_charges_e": {"Ga1": 1.75, "F2": -0.75, "N12": -1.28}}]}, "run_times": ["r²SCAN+rVV10 relaxation in our DFT code, with the learned potential PET-MAD choosing the steps, 24 runs (92 to 129 atoms): 44 to 304 s each on 16 vCPUs (AMD EPYC, AMD EPYC 9755, Intel Xeon).", "r²SCAN+rVV10 single point in our DFT code, with a search for lower electronic states, 24 runs (92 to 129 atoms): 86 to 315 s each on 16 vCPUs (AMD EPYC, AMD EPYC 9755, Intel Xeon).", "search for low forms with the learned potential PET-MAD and D3(BJ), 10 runs (92 to 129 atoms): 970 to 5,183 s each on 16 vCPUs (AMD EPYC, Intel Xeon).", "search for low forms with the learned potential PET-MAD and D3(BJ), 2 runs (92 to 97 atoms): 1,340 to 1,864 s each on 32 vCPUs (AMD EPYC, Intel Xeon).", "rev-vdW-DF2 single point in our DFT code, with a search for lower electronic states, 5 runs (92 to 129 atoms): 72 to 154 s each on 16 vCPUs (AMD EPYC, AMD EPYC 9755, Intel Xeon, Intel Xeon 6975P-C).", "RPBE single point in our DFT code, with a search for lower electronic states, 5 runs (92 to 129 atoms): 41 to 174 s each on 16 vCPUs (AMD EPYC, AMD EPYC 9755, Intel Xeon, Intel Xeon 6975P-C).", "HSE06-D3(BJ) single point in our DFT code, with a search for lower electronic states, 2 runs (97 to 121 atoms): 20 to 23 s each on one H100.", "ωB97M-V single point in our DFT code, with a search for lower electronic states, 2 runs (97 to 121 atoms): 52 to 81 s each on one H100.", "HSE06-D3(BJ) single point in our DFT code, with a search for lower electronic states, 2 runs (92 to 129 atoms): 507 to 822 s each on 16 vCPUs (AMD EPYC, AMD EPYC 9755).", "ωB97M-V single point in our DFT code, with a search for lower electronic states, 2 runs (92 to 129 atoms): 2,588 to 4,306 s each on 16 vCPUs (AMD EPYC, Intel Xeon).", "search for a molecule's low forms with the learned potential OrbMol-v2, 6 runs (2 to 37 atoms): 16 to 178 s each on 8 vCPUs (AMD EPYC, Intel Xeon).", "r²SCAN+rVV10 relaxation of a molecule in our DFT code, with the learned potential OrbMol-v2 choosing the steps, 6 runs (2 to 37 atoms): 12 to 117 s each on 16 vCPUs (AMD EPYC, Intel Xeon).", "r²SCAN+rVV10 single point of a molecule in our DFT code, with a search for lower electronic states, 3 runs (2 to 10 atoms): 32 to 57 s each on 8 vCPUs (AMD EPYC).", "rev-vdW-DF2 single point of a molecule in our DFT code, with a search for lower electronic states, 3 runs (2 to 10 atoms): 18 to 26 s each on 8 vCPUs (AMD EPYC).", "RPBE single point of a molecule in our DFT code, with a search for lower electronic states, 3 runs (2 to 10 atoms): 9 to 13 s each on 8 vCPUs (AMD EPYC).", "HSE06-D3(BJ) single point of a molecule in our DFT code, with a search for lower electronic states, 2 runs (2 to 10 atoms): 19 to 29 s each on 8 vCPUs (AMD EPYC).", "ωB97M-V single point of a molecule in our DFT code, with a search for lower electronic states, 2 runs (2 to 10 atoms): 66 to 83 s each on 8 vCPUs (AMD EPYC).", "HSE06-D3(BJ) single point in our DFT code, with a search for lower electronic states (92 atoms): 20 s on one H200.", "ωB97M-V single point in our DFT code, with a search for lower electronic states (92 atoms): 46 s on one H200.", "r²SCAN+rVV10 single point of a molecule in our DFT code, with a search for lower electronic states, 3 runs (20 to 37 atoms): 36 to 204 s each on 16 vCPUs (AMD EPYC, Intel Xeon).", "rev-vdW-DF2 single point of a molecule in our DFT code, with a search for lower electronic states, 3 runs (20 to 37 atoms): 24 to 90 s each on 16 vCPUs (AMD EPYC, Intel Xeon).", "RPBE single point of a molecule in our DFT code, with a search for lower electronic states, 3 runs (20 to 37 atoms): 15 to 30 s each on 16 vCPUs (AMD EPYC).", "HSE06-D3(BJ) single point of a molecule in our DFT code, with a search for lower electronic states, 4 runs (5 to 37 atoms): 11 to 15 s each on one H200.", "ωB97M-V single point of a molecule in our DFT code, with a search for lower electronic states, 3 runs (20 to 37 atoms): 17 to 39 s each on one H200.", "ωB97M-V single point of a molecule in our DFT code, with a search for lower electronic states (5 atoms): 17 s on one H100."]}